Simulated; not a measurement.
{"formula": "C17H19NO2S", "space_group": "Cc", "property": "relaxed structure and formation energy", "method": {"name": "r²SCAN+rVV10", "program": "dft", "known_error": "On molecular and organic crystals with hydrogen in our tests, none with a Hubbard U, it put 14 formation energies 0.1 eV per atom below their measured enthalpies, and made volumes 5% too small, on average. Its competing phases and elements may have used any of our builds. Put on one zero, their energies agreed within 0.13 meV per atom in nine of ten, but about one magnetic run in fifty ended in another state."}, "notes": ["The hull is built from a list of measured and predicted phases of these elements, in the same method. Most of those were relaxed by a learned potential and then loosely by DFT, which in a few left the potential's cell as it was.", "The formation energy leaves out zero-point energy, which matters with so much hydrogen, and in our tests those of compounds rich in N–H bonds lay 0.06 to 0.19 eV per atom below their measured enthalpies.", "The cohesive energy is relative to free atoms, and not to free molecules.", "An organic compound can lie far above the hull and still keep, since its bonds change only over high barriers.", "The groups are judged by their atoms' distances, and leave out bonds to metals.", "A label such as C1 counts that element's sites, in the structure's order.", "The formation energy is relative to graphite, H₂ molecules, O₂ molecules, N₂ molecules and orthorhombic S₈.", "Our list of phases has no other structure of this formula, so none was compared.", "In a crystal of molecules, the gap in r²SCAN+rVV10 was typically 35 to 45% narrower than by G₀W₀ in our tests."], "structure": {"cell": {"a": 13.004, "b": 13.963, "c": 8.969, "beta": 115.54}, "sites": [["C", "4a", 0, 0.0485, 0], ["C", "4a", 0.0026, 0.1366, 0.7695], ["C", "4a", 0.0228, 0.2908, 0.2399], ["C", "4a", 0.1073, 0.1772, 0.8687], ["C", "4a", 0.106, 0.0883, 0.1043], ["C", "4a", 0.1516, 0.4208, 0.7222], ["C", "4a", 0.1581, 0.1528, 0.0357], ["C", "4a", 0.1713, 0.0769, 0.2782], ["C", "4a", 0.2135, 0.4243, 0.9094], ["C", "4a", 0.2685, 0.1312, 0.3415], ["C", "4a", 0.3313, 0.0793, 0.6377], ["C", "4a", 0.3503, 0.1403, 0.5129], ["C", "4a", 0.3914, 0.2077, 0.864], ["C", "4a", 0.4124, 0.1065, 0.8141], ["C", "4a", 0.4398, 0.2003, 0.5621], ["C", "4a", 0.449, 0.4271, 0.3343], ["C", "4a", 0.4762, 0.2743, 0.8348], ["H", "4a", 0.0462, 0.2035, 0.4512], ["H", "4a", 0.0509, 0.441, 0.2611], ["H", "4a", 0.0892, 0.379, 0.448], ["H", "4a", 0.1075, 0.2707, 0.254], ["H", "4a", 0.1464, 0.2277, 0.8169], ["H", "4a", 0.1452, 0.0314, 0.3534], ["H", "4a", 0.1529, 0.4133, 0.9629], ["H", "4a", 0.2503, 0.4954, 0.9494], ["H", "4a", 0.2439, 0.0881, 0.6234], ["H", "4a", 0.2802, 0.3702, 0.957], ["H", "4a", 0.304, 0.2308, 0.7899], ["H", "4a", 0.3409, 0.0033, 0.615], ["H", "4a", 0.3664, 0.4569, 0.2543], ["H", "4a", 0.4077, 0.2077, 0.9939], ["H", "4a", 0.4147, 0.0515, 0.9015], ["H", "4a", 0.4348, 0.338, 0.7639], ["H", "4a", 0.4529, 0.2467, 0.4748], ["H", "4a", 0.4615, 0.3443, 0.1399], ["H", "4a", 0.4583, 0.4999, 0.5507], ["O", "4a", 0.0778, 0.4847, 0.6507], ["O", "4a", 0.1758, 0.355, 0.6466], ["N", "4a", 0.0293, 0.3844, 0.3228], ["S", "4a", 0.2846, 0.1971, 0.1866]], "relaxed_in": "r²SCAN+rVV10", "before_relaxation": {"source": "a measured one from the Crystallography Open Database", "space_group": "Cc", "cell": {"a": 13.316, "b": 14.195, "c": 9.02, "beta": 115.78}, "sites": [["C", "4a", 0, 0.0495, 0], ["C", "4a", 0.0012, 0.139, 0.7746], ["C", "4a", 0.0155, 0.2926, 0.2394], ["C", "4a", 0.1027, 0.1776, 0.8723], ["C", "4a", 0.1039, 0.0887, 0.1048], ["C", "4a", 0.1478, 0.4219, 0.7231], ["C", "4a", 0.1535, 0.1527, 0.0384], ["C", "4a", 0.1694, 0.0747, 0.2794], ["C", "4a", 0.2148, 0.4266, 0.9079], ["C", "4a", 0.2643, 0.1292, 0.3411], ["C", "4a", 0.3307, 0.0802, 0.6368], ["C", "4a", 0.3464, 0.1375, 0.5129], ["C", "4a", 0.3896, 0.203, 0.8641], ["C", "4a", 0.41, 0.1046, 0.8125], ["C", "4a", 0.4365, 0.1967, 0.5596], ["C", "4a", 0.4503, 0.4255, 0.3376], ["C", "4a", 0.4658, 0.2694, 0.8287], ["H", "4a", 0.0248, 0.2051, 0.432], ["H", "4a", 0.0392, 0.4326, 0.2662], ["H", "4a", 0.0769, 0.3836, 0.4289], ["H", "4a", 0.0904, 0.2693, 0.2551], ["H", "4a", 0.1376, 0.2204, 0.8283], ["H", "4a", 0.1493, 0.0327, 0.3441], ["H", "4a", 0.166, 0.4134, 0.9612], ["H", "4a", 0.247, 0.4897, 0.9393], ["H", "4a", 0.2532, 0.0884, 0.6225], ["H", "4a", 0.2748, 0.3798, 0.943], ["H", "4a", 0.3107, 0.2217, 0.8003], ["H", "4a", 0.3407, 0.013, 0.617], ["H", "4a", 0.3804, 0.4522, 0.2667], ["H", "4a", 0.4075, 0.2041, 0.9827], ["H", "4a", 0.4087, 0.0554, 0.891], ["H", "4a", 0.4231, 0.3224, 0.7581], ["H", "4a", 0.4492, 0.231, 0.4787], ["H", "4a", 0.4646, 0.3438, 0.1617], ["H", "4a", 0.4647, 0.4942, 0.5418], ["O", "4a", 0.0751, 0.4837, 0.6564], ["O", "4a", 0.1693, 0.3579, 0.6462], ["N", "4a", 0.0233, 0.3848, 0.3215], ["S", "4a", 0.2778, 0.1961, 0.1877]]}}, "values": {"formation_energy_eV_per_atom": -0.16, "energy_above_hull_meV_per_atom": 142, "cohesive_energy_eV_per_atom": 4.89, "band_gap_eV": 3.14, "gap_is_direct": true, "least_direct_gap_eV": 3.14, "density_g_per_cm3": 1.36, "volume_Å3_per_atom": 9.18, "magnetic_order": "none", "covalent_groups_of_non_metals_per_formula_unit": {"C15H16NS": 1, "C2H3O2": 1}, "dimensions_of_bonding": 0, "is_polar": true, "nearest_neighbours_Å": {"H–N": 1.06, "C–H": 1.08, "C–O": 1.26, "C–C": 1.34, "C–S": 1.73}, "neighbours": {"C1, C2, C4, C8, C15 and C16": "1 H at 1.08 to 1.09 Å and 2 C at 1.34 to 1.50 Å (C–C–C 114 to 122°)", "C3 and C14": "1 H at 1.09 Å, 1 N at 1.49 Å and 2 C at 1.50 to 1.54 Å", "C5 and C12": "3 C at 1.34 to 1.51 Å", "C6": "2 O at 1.26 Å (124° apart) and 1 C at 1.52 Å", "C7 and C10": "2 C at 1.37 to 1.45 Å (122 to 128° apart) and 1 S at 1.73 to 1.75 Å", "C9": "3 H at 1.09 Å and 1 C at 1.52 Å", "C11, C13 and C17": "2 H at 1.09 to 1.10 Å (106 to 109° apart) and 2 C at 1.51 to 1.55 Å (C–C–C 103 to 112°)", "H1, H4, H5, H6, H7, H8, H9, H10, H11, H12, H13, H14, H15, H16, H17, H18 and H19": "1 C at 1.08 to 1.10 Å", "H2 and H3": "1 N at 1.06 to 1.07 Å, facing 1 O at 1.57 to 1.68 Å (N–H···O 172 to 173°)", "O1 and O2": "1 C at 1.26 Å", "N": "2 H at 1.06 and 1.07 Å (111° apart) and 2 C at 1.49 Å (C–N–C 102°)", "S": "2 C at 1.73 and 1.75 Å (92° apart)"}, "lowest_mixture_of_other_formulas": [{"formula": "C", "share_of_atoms": 0.356}, {"formula": "CH4", "space_group": "I-43m", "share_of_atoms": 0.344, "formation_energy_eV_per_atom": -0.258, "structure_is_from": "the Materials Project"}, {"formula": "H2O", "space_group": "R-3", "share_of_atoms": 0.15, "formation_energy_eV_per_atom": -1.067, "structure_is_from": "the Materials Project"}, {"formula": "(NH4)2S", "space_group": "Fm-3m", "share_of_atoms": 0.103, "formation_energy_eV_per_atom": -0.377, "structure_is_from": "OQMD"}, {"formula": "(NH4)2S5", "space_group": "P2_1/c", "share_of_atoms": 0.047, "formation_energy_eV_per_atom": -0.3, "structure_is_from": "the Materials Project"}], "energy_above_that_mixture_meV_per_atom": 142}, "measured": ["Measured at 180 K: a = 13.316 Å, b = 14.195 Å, c = 9.020 Å and β = 115.78° (Acta Crystallographica C, 2012; COD 2018560). The relaxed volume is 4.3% smaller. In the measured cell, the relaxed fractional coordinates put every atom but H within 0.11 Å of its measured place, and every H within 0.25 Å. A measured place of H is often rough, above all where it was found with X-rays, which hardly see H and put it too near the atom that it is bonded to."], "notes_on_the_results": {"notes": ["DFT reaches this structure both by itself and after a learned potential has taken the relaxation's first steps. No distortion of lower symmetry was looked for, except any that an order of spins or orbitals brings, so the crystal may be unstable against one.", "The strongest bonds, judged by their lengths, form separate C₁₅H₁₆NS and C₂H₃O₂ groups, and the shortest contact between those is H–O at 1.57 Å. Between atoms other than H it is O–N at 2.64 Å.", "No moments survive from a start with parallel spins.", "The band gap is direct, at a point near k = (0, 0.17, 0). Here k is in the reciprocal axes of the conventional cell."]}, "run_times": {"relaxation_and_ground_state": ["The learned potential PET-MAD, first guess at the structure, which DFT may not use (80 atoms): 1.7 min on 4 vCPUs (AMD EPYC).", "r²SCAN+rVV10 single point, 2 runs (80 atoms, 12 k-points, spin-polarised): 15 to 20 s each on 16 vCPUs (AMD EPYC).", "r²SCAN+rVV10 relaxation, 3 runs (80 atoms): from 32 s (12 k-points, 13 steps) to 48 s (12 k-points, 14 steps) on 16 vCPUs (AMD EPYC), summing to 1.9 min.", "r²SCAN+rVV10 single point with band energies, 2 runs (80 atoms, 12 k-points): 31 s (bands at 14 k-points) and 43 s (bands at 45 k-points) on 16 vCPUs.", "Together these used 66 vCPU-minutes."]}}